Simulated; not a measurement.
{"title": "On CaF₂(111), one Ca atom takes 1 acac in exchange for the surface's halide", "sort": "ligand exchange", "process": "A model of a step in thermal atomic layer etching. Materials and reagents are varied systematically, so this pair needn't be a known or workable etch.", "surface": "CaF₂(111). The reacting atom is one of the top Ca atoms, chosen for its low coordination. It starts with 7 F as neighbours, of which no F is terminal.", "notation": "Each energy is that of its equation's right side less the left, so it's negative where energy is released. What isn't in square brackets is a gas. acac is acetylacetonate.", "series": [{"series": "On fluorides and fluorinated surfaces, a metal atom takes 1 acac in exchange for the surface's halide", "what_changes": "the surface", "here": "CaF₂(111)"}, {"series": "On the (111) face of a fluorite difluoride, a metal atom takes 1 acac in exchange for the surface's halide", "what_changes": "the compound", "here": "CaF₂"}, {"series": "On CaF₂(111), one Ca atom takes 1 of an anionic ligand in exchange for the surface's halide", "what_changes": "the ligand", "here": "acac"}, {"series": "On CaF₂(111), one Ca atom takes one acac after another", "what_changes": "their number", "here": 1}], "method": {"slab": "The slab was cut from the crystal, at r²SCAN+rVV10's lattice, as a stoichiometric and nonpolar one whose ending the learned potential PET-MAD chose. Both its sides were relaxed in r²SCAN+rVV10 before its lowest atoms were held. For this record DFT relaxed all but the 24 held atoms of the slab's 108 (Ca₃₆F₇₂), in a periodic cell of 13.27 by 13.27 Å at 60° (1.52 nm²) that is 27.5 Å high.", "dft": "Plane-wave PAW DFT in our DFT code, with a cutoff of 570 eV (around which the plane waves fade out), the Γ point alone, Gaussian smearing of 0.02 eV and a dipole correction. Each gas is one molecule in a box, at the same cutoff. Structures were converged on r²SCAN+rVV10's own forces, to 0.03 eV/Å unless a doubt says otherwise, by our optimiser, in which a learned potential only chooses the next point. Each energy is then a single point with a search for lower electronic states, magnetic ones included. The values in HSE06-D3(BJ), rev-vdW-DF2, RPBE and ωB97M-V are such single points on r²SCAN+rVV10's structures, and not those methods' own minima or saddles. RPBE has no dispersion term, so can put a state that dispersion binds, as it does a large adsorbed molecule, far too high.", "search": "Each changed surface was searched with the potential PET-MAD-S 1.6, learned from r²SCAN without spin, with D3(BJ) added, in 144 to 480 relaxations from random starts, short hot dynamics, ligands placed anew and hops of anions. Only forms in which every ligand is whole and bonded to the reacting atom, and no other metal atom has moved by over 1.6 Å, were counted. Those counts include a deeper search, from new starts and with more moves of anions, for the surface without its Ca atom and 2 F. The vacancy was also searched without the limit on moves, which gained 0.1 eV at most. Molecules' shapes and spins were searched with the learned potential OrbMol-v2. DFT relaxed the lowest one or few of each, and its own lowest is given. A lower form may exist.", "crystal": "The bulk crystal is CaF₂ in the space group Fm-3m, relaxed in r²SCAN+rVV10, with a 7×7×7 mesh of k-points."}, "known_errors": ["This sort missed our check against the temperatures at which chlorosilanes and TiCl₄ begin to etch fluoride powders, which tests only an order. Over 17 cases, the energy of an atom's whole removal from one flat face in r²SCAN+rVV10 put 28 of 38 like pairs (74%) in the measured order, where the mark was 75% and chance gives 50%. Those cases rest on seven slabs, and no other ligand or sort of surface was tested.", "A search with twice the effort and another seed led DFT to a form of one of the changed surfaces over 0.1 eV lower in 11 of 46 repeated cases (by up to 1.33 eV). Those repeats were made without any deeper search. On halides, slabs with 1.5 to 2.1 times the atoms changed 12 cases' energies by 0.076 eV on average (2.1% of their mean size), and by at most 0.22. VASP, on the same structures and where it found the same total moments, changed 26 cases' energies by 0.035 eV on average (1.3% of their mean size), and by at most 0.18. A finer k-mesh changed 24 cases' energies by 0.007 eV on average (0.2% of their mean size), and by at most 0.08.", "With two or more ligands on the atom, one search alone can miss a far lower form. ", "Molecules and crystals passed our check of the changes between like cases, against measured or tabulated enthalpies, which include the vibrations that these energies lack. r²SCAN+rVV10's mean errors, with their shares of the enthalpies' mean size, were 0.17 eV (5%) for 19 sublimations of halides, 0.10 eV (9%) for 13 gaseous dimers and adducts, 0.31 eV (33%) for 9 gas reactions that each exchange two to four F for Cl (half of it from InF₃ alone) and 0.33 eV (35%) for 4 reactions that form gaseous acetylacetonates. In the first two groups its values mostly lie above the enthalpies. On r²SCAN+rVV10's structures the four shares were 4, 8, 50 and 52% in HSE06-D3(BJ); 11, 10, 39 and 46% in rev-vdW-DF2; 43, 42, 41 and 53% in RPBE; 4, 5, 35 and 24% in ωB97M-V.", "Energies are electronic ones, extrapolated to no smearing, with no zero-point, thermal or entropy terms and no spin–orbit coupling. They hold for this slab and coverage, and the slab's size wasn't varied for this case.", "These are differences between minima. No barrier was calculated, nor any decomposition of the ligands, and each gas is the one written molecule, though some would condense or form larger ones."], "values": [{"quantity": "energy to take up the last ligand from its acid", "definition": "[the starting surface] + Hacac → [the surface with 1 acac on its Ca atom and 1 F fewer] + HF", "eV": {"r²SCAN+rVV10": 0.5, "HSE06-D3(BJ)": 0.33, "rev-vdW-DF2": 0.57, "RPBE": 1.05, "ωB97M-V": 0.43}, "agreement": "The 4 methods with dispersion agree on the sign, and span 0.24 eV, or 48% of r²SCAN+rVV10's value. RPBE, without dispersion, has the same sign as r²SCAN+rVV10."}, {"quantity": "energy for the atom to leave with its ligands", "definition": "[the surface with 1 acac on its Ca atom and 1 F fewer] → [the surface without its Ca atom and 2 F] + CaF(acac)", "eV": {"r²SCAN+rVV10": 5.45, "HSE06-D3(BJ)": 5.45, "rev-vdW-DF2": 4.84, "RPBE": 3.23, "ωB97M-V": 5.52}, "agreement": "The 4 methods with dispersion agree on the sign, and span 0.68 eV, or 12% of r²SCAN+rVV10's value. RPBE, without dispersion, has the same sign as r²SCAN+rVV10."}, {"quantity": "energy for the atom to leave as its plain halide", "definition": "[the starting surface] → [the surface without its Ca atom and 2 F] + CaF₂", "eV": {"r²SCAN+rVV10": 6.55, "HSE06-D3(BJ)": 6.46, "rev-vdW-DF2": 5.92, "RPBE": 4.75, "ωB97M-V": 6.66}, "agreement": "The 4 methods with dispersion agree on the sign, and span 0.74 eV, or 11% of r²SCAN+rVV10's value. RPBE, without dispersion, has the same sign as r²SCAN+rVV10."}, {"quantity": "energy of the whole removal from this site", "definition": "[the starting surface] + Hacac → [the surface without its Ca atom and 2 F] + CaF(acac) + HF", "eV": {"r²SCAN+rVV10": 5.94, "HSE06-D3(BJ)": 5.78, "rev-vdW-DF2": 5.41, "RPBE": 4.28, "ωB97M-V": 5.95}, "agreement": "The 4 methods with dispersion agree on the sign, and span 0.54 eV, or 9% of r²SCAN+rVV10's value. RPBE, without dispersion, has the same sign as r²SCAN+rVV10."}, {"quantity": "energy of the whole removal from the bulk crystal", "definition": "[one Ca atom's share of the bulk crystal] + Hacac → CaF(acac) + HF", "eV": {"r²SCAN+rVV10": 4.01, "HSE06-D3(BJ)": 3.9, "rev-vdW-DF2": 3.61, "RPBE": 2.73, "ωB97M-V": 3.89}, "agreement": "The 4 methods with dispersion agree on the sign, and span 0.40 eV, or 10% of r²SCAN+rVV10's value. RPBE, without dispersion, has the same sign as r²SCAN+rVV10."}, {"quantity": "energy to take up the last ligand from another reagent", "definition": "[the starting surface] + Sn(acac)₂ → [the surface with 1 acac on its Ca atom and 1 F fewer] + SnF(acac)", "eV": {"r²SCAN+rVV10": 0.27, "HSE06-D3(BJ)": 0.1, "rev-vdW-DF2": 0.31, "RPBE": 0.49, "ωB97M-V": 0.28}, "agreement": "The 4 methods with dispersion agree on the sign, and span 0.21 eV, or 78% of r²SCAN+rVV10's value. RPBE, without dispersion, has the same sign as r²SCAN+rVV10."}, {"quantity": "energy of the whole removal from this site by that reagent", "definition": "[the starting surface] + Sn(acac)₂ → [the surface without its Ca atom and 2 F] + CaF(acac) + SnF(acac)", "eV": {"r²SCAN+rVV10": 5.72, "HSE06-D3(BJ)": 5.56, "rev-vdW-DF2": 5.14, "RPBE": 3.71, "ωB97M-V": 5.8}, "agreement": "The 4 methods with dispersion agree on the sign, and span 0.66 eV, or 12% of r²SCAN+rVV10's value. RPBE, without dispersion, has the same sign as r²SCAN+rVV10."}], "states": {"about": "All of these are r²SCAN+rVV10's, unless a key names another method. An atom's number is its place in the cell, and a bonded neighbour is any atom within about 1.3 times the sum of the covalent radii. A slab's gap and edges are those of the whole thin slab at its k-points, surface states and underside included, so they aren't the material's own. Where a molecule has no bound empty level, its LUMO is a state of its box. The dipole is the whole cell's, and is positive where its positive end is on top. Numbers differ from state to state. Positions are those of the reacting atom, its ligands and their bonded neighbours, or of the atoms around a vacancy, with the vacuum along +z.", "each": [{"state": "the starting surface", "formula": "Ca₃₆F₇₂", "bonded_neighbours_Å": {"Ca16": "F64 2.33, F96 2.35, F65 2.35, F86 2.35, F84 2.35, F67 2.35, F87 2.35"}, "bonds_that_tie_it_to_the_surface_Å": {"Ca16": [2.33, 2.35, 2.35, 2.35, 2.35, 2.35, 2.35]}, "bader_charges_e": {"Ca16": 1.7}, "gap_eV": {"r²SCAN+rVV10": 7.54, "HSE06-D3(BJ)": 8.63}, "band_edges_from_the_vacuum_eV": {"r²SCAN+rVV10": {"highest_filled": -8.5, "lowest_empty": -0.96}, "HSE06-D3(BJ)": {"highest_filled": -9.56, "lowest_empty": -0.93}}, "dipole_e_Å": 0.03, "positions_Å": "Ca16 9.95 9.58 13.05; F64 9.95 9.58 10.71; F65 7.74 9.58 12.25; F67 11.06 7.66 12.26; F84 11.06 11.49 12.26; F86 8.85 7.66 13.84; F87 12.16 9.58 13.84; F96 8.85 11.49 13.85"}, {"state": "the surface with 1 acac on its Ca atom and 1 F fewer", "formula": "Ca₃₆C₅H₇O₂F₇₁", "other_starts_relaxed_by_dft_lie_higher_by_eV": [0.0, 0.0, 0.0], "bonded_neighbours_Å": {"Ca16": "F66 2.30, F64 2.31, F63 2.32, F85 2.33, F83 2.34, F95 2.34, O108 2.55"}, "bonds_that_tie_it_to_the_surface_Å": {"Ca16": [2.3, 2.31, 2.32, 2.33, 2.34, 2.34]}, "ligands'_bonds_to_metal_atoms_Å": ["acac: O108–Ca16 2.55, O108–Ca24 2.70, O108–Ca34 2.55, O114–Ca24 2.28"], "rise_from_its_starting_place_Å": -0.01, "bader_charges_e": {"Ca16": 1.69, "O108": -1.31, "O114": -1.25, "sum over the ligands": -0.84}, "gap_eV": {"r²SCAN+rVV10": 3.93, "HSE06-D3(BJ)": 4.78}, "band_edges_from_the_vacuum_eV": {"r²SCAN+rVV10": {"highest_filled": -5.66, "lowest_empty": -1.73}, "HSE06-D3(BJ)": {"highest_filled": -6.12, "lowest_empty": -1.34}}, "dipole_e_Å": 0.27, "positions_Å": "Ca16 9.90 9.58 13.04; Ca24 13.31 7.59 13.21; Ca34 13.29 11.54 13.04; F63 9.94 9.58 10.72; F64 7.72 9.58 12.25; F66 11.11 7.76 12.34; F83 11.08 11.45 12.28; F85 8.83 7.67 13.84; F95 8.81 11.50 13.83; O108 12.09 9.71 14.35; C109 11.95 9.94 15.63; C110 11.22 11.21 15.99; C111 12.41 9.15 16.66; C112 13.12 7.92 16.55; C113 13.51 7.25 17.85; O114 13.43 7.37 15.48; H115 11.72 12.08 15.56; H116 10.21 11.20 15.57; H117 11.14 11.34 17.07; H118 12.21 9.50 17.66; H119 12.63 7.05 18.45; H120 14.04 6.32 17.64; H121 14.16 7.91 18.43"}, {"state": "Hacac", "formula": "C₅H₈O₂", "bonded_neighbours_Å": {"H1": "O8 1.03"}, "bader_charges_e": {"H1": 0.65, "O8": -1.2}}, {"state": "HF", "formula": "HF", "bonded_neighbours_Å": {"H1": "F2 0.92"}, "bader_charges_e": {"H1": 0.72, "F2": -0.72}}, {"state": "the surface without its Ca atom and 2 F", "formula": "Ca₃₅F₇₀", "other_starts_relaxed_by_dft_lie_higher_by_eV": [0.26, 0.45], "bonded_neighbours_Å": {"F64": "Ca30 2.25, Ca35 2.25, Ca14 2.38", "F63": "Ca14 2.24, Ca31 2.25, Ca15 2.25", "F66": "Ca21 2.21, Ca23 2.29, Ca15 2.33", "F83": "Ca32 2.21, Ca33 2.29, Ca31 2.33", "F93": "Ca33 2.21, Ca23 2.21", "Ca23": "F93 2.21, F66 2.29, F84 2.37, F37 2.38, F44 2.39, F48 2.43, F86 2.49", "Ca33": "F93 2.21, F83 2.29, F85 2.37, F72 2.38, F44 2.39, F70 2.43, F92 2.49", "Ca35": "F71 2.22, F64 2.25, F74 2.26, F87 2.30, F78 2.31, F90 2.33"}, "gap_eV": {"r²SCAN+rVV10": 6.36, "HSE06-D3(BJ)": 7.39}, "dipole_e_Å": 0.2, "positions_Å": "Ca23 -0.04 7.70 13.10; Ca33 -0.04 11.45 13.10; Ca35 6.43 11.42 12.96; F63 9.95 9.58 10.56; F64 7.56 9.57 12.35; F66 -2.18 7.48 12.32; F83 -2.18 11.68 12.31; F93 -0.58 9.58 14.14"}, {"state": "CaF(acac)", "formula": "CaC₅H₇O₂F", "bonded_neighbours_Å": {"Ca1": "F2 2.00, O3 2.22, O9 2.22"}, "bader_charges_e": {"Ca1": 1.66, "F2": -0.84, "O3": -1.29, "O9": -1.29}, "homo_lumo_gap_eV": {"r²SCAN+rVV10": 3.77, "HSE06-D3(BJ)": 4.57}, "positions_Å": "Ca1 7.12 11.18 7.44; F2 6.50 12.84 6.52; O3 7.68 9.10 6.96; C4 8.19 8.17 7.66; C5 8.44 6.86 6.97; C6 8.53 8.29 9.02; C7 8.35 9.43 9.82; C8 8.77 9.37 11.27; O9 7.87 10.54 9.42; H10 9.09 7.04 6.11; H11 7.50 6.49 6.57; H12 8.89 6.11 7.61; H13 8.95 7.42 9.50; H14 9.51 10.15 11.46; H15 9.18 8.41 11.56; H16 7.90 9.61 11.89"}, {"state": "CaF₂", "formula": "CaF₂", "bonded_neighbours_Å": {"Ca1": "F3 1.98, F2 1.98"}, "bader_charges_e": {"Ca1": 1.65, "F3": -0.82}}, {"state": "Sn(acac)₂", "formula": "SnC₁₀H₁₄O₄", "bonded_neighbours_Å": {"Sn1": "O8 2.15, O22 2.15, O2 2.26, O16 2.26"}, "bader_charges_e": {"Sn1": 1.45, "O22": -1.25}}, {"state": "SnF(acac)", "formula": "SnC₅H₇O₂F", "bonded_neighbours_Å": {"Sn1": "F2 1.96, O9 2.13, O3 2.13"}, "bader_charges_e": {"Sn1": 1.44, "F2": -0.76, "O9": -1.25}}]}, "run_times": ["r²SCAN+rVV10 relaxation in our DFT code, with the learned potential PET-MAD choosing the steps, 11 runs (105 to 121 atoms): 29 to 76 s each on 16 vCPUs (AMD EPYC).", "r²SCAN+rVV10 single point in our DFT code, with a search for lower electronic states, 11 runs (105 to 121 atoms): 48 to 77 s each on 16 vCPUs (AMD EPYC).", "search for low forms with the learned potential PET-MAD and D3(BJ), 5 runs (105 to 121 atoms): 1,836 to 3,940 s each on 16 vCPUs (AMD EPYC).", "search for low forms with the learned potential PET-MAD and D3(BJ) (108 atoms): 2,636 s on 32 vCPUs (AMD EPYC).", "rev-vdW-DF2 single point in our DFT code, with a search for lower electronic states, 4 runs (105 to 121 atoms): 33 to 52 s each on 16 vCPUs (AMD EPYC).", "RPBE single point in our DFT code, with a search for lower electronic states, 4 runs (105 to 121 atoms): 28 to 40 s each on 16 vCPUs (AMD EPYC).", "HSE06-D3(BJ) single point in our DFT code, with a search for lower electronic states (108 atoms): 13 s on one H100.", "ωB97M-V single point in our DFT code, with a search for lower electronic states, 4 runs (105 to 121 atoms): 31 to 46 s each on one H200.", "HSE06-D3(BJ) single point in our DFT code, with a search for lower electronic states, 3 runs (105 to 121 atoms): 15 to 19 s each on one H200.", "search for a molecule's low forms with the learned potential OrbMol-v2, 6 runs (2 to 29 atoms): 8 to 932 s each on 8 vCPUs (AMD EPYC, Intel Xeon).", "r²SCAN+rVV10 relaxation of a molecule in our DFT code, with the learned potential OrbMol-v2 choosing the steps, 6 runs (2 to 29 atoms): 12 to 823 s each on 16 vCPUs (AMD EPYC).", "r²SCAN+rVV10 single point of a molecule in our DFT code, with a search for lower electronic states, 4 runs (2 to 16 atoms): 32 to 53 s each on 8 vCPUs (AMD EPYC).", "rev-vdW-DF2 single point of a molecule in our DFT code, with a search for lower electronic states, 4 runs (2 to 16 atoms): 18 to 34 s each on 8 vCPUs (AMD EPYC).", "RPBE single point of a molecule in our DFT code, with a search for lower electronic states, 4 runs (2 to 16 atoms): 9 to 20 s each on 8 vCPUs (AMD EPYC).", "HSE06-D3(BJ) single point of a molecule in our DFT code, with a search for lower electronic states, 4 runs (15 to 29 atoms): 13 to 19 s each on one H200.", "ωB97M-V single point of a molecule in our DFT code, with a search for lower electronic states, 3 runs (15 to 29 atoms): 21 to 29 s each on one H200.", "HSE06-D3(BJ) single point of a molecule in our DFT code, with a search for lower electronic states, 2 runs (2 to 3 atoms): 19 to 27 s each on 8 vCPUs (AMD EPYC).", "ωB97M-V single point of a molecule in our DFT code, with a search for lower electronic states, 2 runs (2 to 3 atoms): 57 to 66 s each on 8 vCPUs (AMD EPYC).", "r²SCAN+rVV10 single point of a molecule in our DFT code, with a search for lower electronic states, 2 runs (16 to 29 atoms): 37 to 47 s each on 16 vCPUs (AMD EPYC).", "rev-vdW-DF2 single point of a molecule in our DFT code, with a search for lower electronic states, 2 runs (16 to 29 atoms): 24 to 32 s each on 16 vCPUs (AMD EPYC).", "RPBE single point of a molecule in our DFT code, with a search for lower electronic states, 2 runs (16 to 29 atoms): 14 to 17 s each on 16 vCPUs (AMD EPYC).", "ωB97M-V single point of a molecule in our DFT code, with a search for lower electronic states (16 atoms): 21 s on one H100.", "r²SCAN+rVV10 single point of the bulk crystal in our DFT code, with a search for lower electronic states (3 atoms): 4 s on 16 vCPUs (AMD EPYC).", "rev-vdW-DF2 single point of the bulk crystal in our DFT code, with a search for lower electronic states (3 atoms): 3 s on 16 vCPUs (AMD EPYC).", "RPBE single point of the bulk crystal in our DFT code, with a search for lower electronic states (3 atoms): 4 s on 16 vCPUs (AMD EPYC).", "HSE06-D3(BJ) single point of the bulk crystal in our DFT code, with a search for lower electronic states (3 atoms): 34 s on 16 vCPUs (AMD EPYC).", "ωB97M-V single point of the bulk crystal in our DFT code, with a search for lower electronic states (3 atoms): 17 s on one H200."]}